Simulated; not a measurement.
{"formula": "EuCd2P2", "space_group": "P-3m1", "property": "band gap", "method": {"name": "HSE06, without phonons or spin–orbit coupling", "program": "our DFT code", "known_error": "In our tests on three rock-salt chalcogenides of divalent europium, HSE06's gap was 1 to 1.5 eV narrower than the measured one, and we have no test on its other compounds."}, "notes": ["With divalent europium this gap depends on the code: VASP's is usually about 0.3 eV narrower than our DFT code's.", "HSE06 with spin–orbit coupling isn't set up here for magnets.", "The remaining notes are on the crystal's structure and ground state.", "r²SCAN can make the volume of a compound of divalent Eu 5% too small.", "r²SCAN can choose the wrong magnetic order in a metal."], "caution": "The crystal's structure or ground state is in some doubt; see the notes after the results.", "values": {"band_gap_eV": 0.93, "gap_type": "direct", "valence_top_at": "Γ", "conduction_bottom_at": "Γ", "least_direct_gap_eV": 0.93, "band_gap_with_spin_orbit_eV": null}, "measured": ["The measured band gap is 1.23 eV, at 4 K, by infrared transmission, on a single crystal, taken here to be of the form with space group P-3m1 (Nasrallah et al., arXiv:2409.18722, 2024).", "A measured gap includes the effects of vibrations and of spin–orbit coupling, which usually narrow it, and an optical one is lower again by the exciton's binding. Where the gap is indirect, a value that isn't said to be direct or indirect may be the lowest direct gap.", "Measured: band gap 1.23 eV (4 K, infrared transmission edge)."], "structure": {"cell": {"a": 4.335, "c": 7.112}, "sites": [["Eu", "1a", 0, 0, 0], ["Cd", "2d", "1/3", "2/3", 0.3618], ["P", "2d", "1/3", "2/3", 0.7532]], "relaxed_in": "r²SCAN", "starting_structure": "a calculated one from the Materials Project"}, "ground_state": {"method": "r²SCAN", "program": "our DFT code", "energy_above_hull_meV_per_atom": 0, "band_gap_eV": 0.0, "magnetic_order": "ferromagnetic", "kind_of_order_is_decided_in_this_method": false}, "notes_on_the_results": {"notes": ["Both edges belong to the majority spin.", "The structure was relaxed as a metal's, since r²SCAN leaves it no gap.", "The remaining notes are on the crystal's structure and ground state.", "The magnetic order is undecided, since the lowest states are too close to rank with confidence.", "r²SCAN puts europium's filled 4f states too high, which often closes a gap, and then makes its magnetic order unreliable. In that functional the crystal's electrons nearly fill whole bands, so the real one may well be a semiconductor."]}, "run_times": {"this_property": ["Our DFT code, HSE06 single point with band energies, 2 runs (5 atoms, 144 k-points, spin-polarised): 26 s (bands at 3 k-points) and 26 s (bands at 4 k-points) on 16 vCPUs (AMD EPYC).", "Our DFT code, PBEsol+U single point, 2 runs (5 atoms, 36 k-points, spin-polarised): 5 to 6 s each on 4 vCPUs (AMD EPYC).", "Our DFT code, PBEsol+U search for the lowest filling of the orbitals (5 atoms, 36 k-points, spin-polarised, light settings): 6 s on 4 vCPUs (AMD EPYC).", "Our DFT code, HSE06 single point with band energies (5 atoms, 144 k-points, bands at 3 k-points, spin-polarised): 53 s on 16 vCPUs (AMD EPYC).", "Together these used 29 vCPU-minutes."]}}